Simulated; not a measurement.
{"series": "Capture at the (0/-1) level of Al_Si in 4H-SiC, alone and with a neighbouring defect", "what_changes": "the neighbour", "about": "These values are gathered from the members' own records, and the series may have further members that aren't given here. A pair of members is compared in the methods that have both. The methods disagree on it if two put it in opposite orders, each by more than any stated margin, and it's otherwise too close to tell if one is within that margin. Signs are counted likewise. A percentage is null where the mean size is within the margin. Agreement between methods doesn't show that they're right.", "quantities": [{"quantity": "the level above the valence band, in eV", "methods_and_checks": ["DFT, in supercells of 120 to 224 sites, with the screened hybrid HSE06, r²SCAN with 1/ε∞ of exact exchange (DD-r²SCAN), the middle-range hybrid HISS and plain r²SCAN. Each has its own band edges and its own curves, along the line between the two charges' minima. A small v is a vacancy. HSE06's levels passed their lab check, missing 55 measured ones, mostly in Si, Ge and GaN, by 0.13 eV on average (10% of the gap), while HISS's and r²SCAN's failed it. HSE06's differences within a host missed by 0.14 eV, nearly their own mean size, its only three in oxides were about 0.4 eV too shallow, and no gate oxide or silicon nitride was checked."], "members": [{"member": "Al_Si", "note": "It lies on the hexagonal site of Si.", "DD-r²SCAN": 0.25, "HISS": 0.25}, {"member": "Al_Si–v_C", "note": "It lies on the hexagonal site of C and the quasi-cubic site of Si. Its own record has further notes.", "HSE06": 2.42, "DD-r²SCAN": 2.66, "HISS": 2.84, "r²SCAN": 2.09}, {"member": "Al_Si–v_Si", "note": "It lies on the hexagonal site of Si and the quasi-cubic site of Si. Its own record has further notes. The search for starts, in HSE06 or r²SCAN, met a state well under its own lowest Al_Si–v_Si(0), at this charge or another, in which the host had rearranged further or another defect had formed. That state wasn't taken as a start. The search for starts, in HSE06 or r²SCAN, met a state well under its own lowest Al_Si–v_Si(-1), at this charge or another, in which the host had rearranged further or another defect had formed. That state wasn't taken as a start.", "HSE06": 0.61, "DD-r²SCAN": 0.62, "HISS": 0.72, "r²SCAN": 0.33}, {"member": "Al_Si–Be_Si", "note": "It lies on the hexagonal site of Si and the hexagonal site of Si. Its own record has further notes.", "DD-r²SCAN": 0.39, "HISS": 0.45}, {"member": "Al_Si–B_C", "note": "It lies on the hexagonal site of Si and the quasi-cubic site of C.", "HSE06": 0.94, "DD-r²SCAN": 0.97, "HISS": 1.15, "r²SCAN": 0.57}, {"member": "Al_Si–B_Si", "note": "It lies on the hexagonal site of Si and the quasi-cubic site of Si.", "HSE06": 0.39, "DD-r²SCAN": 0.43, "HISS": 0.45, "r²SCAN": 0.19}, {"member": "Al_Si–C_Si", "note": "It lies on the quasi-cubic site of Si and the quasi-cubic site of Si.", "HSE06": 0.39, "DD-r²SCAN": 0.54, "HISS": 0.63, "r²SCAN": 0.17}, {"member": "Al_Si–C_i", "note": "It lies on the quasi-cubic site of Si.", "HSE06": 2.03, "DD-r²SCAN": 2.21, "r²SCAN": 1.67}, {"member": "Al_Si–O_C", "note": "It lies on the hexagonal site of C and the quasi-cubic site of Si.", "HSE06": 2.9, "DD-r²SCAN": 3.13, "HISS": 3.33, "r²SCAN": 2.57}, {"member": "Al_Si–O_i", "note": "It lies on the quasi-cubic site of Si. Its own record has further notes.", "HSE06": 1.47, "DD-r²SCAN": 1.66, "HISS": 1.82, "r²SCAN": 1.13}, {"member": "Al_Si–Mg_Si", "note": "It lies on the hexagonal site of Si and the quasi-cubic site of Si. Its own record has further notes.", "HSE06": 0.64, "DD-r²SCAN": 0.77, "HISS": 0.83, "r²SCAN": 0.37}, {"member": "Al_Si–Al_Si", "note": "It lies on the quasi-cubic site of Si and the quasi-cubic site of Si. Its own record has further notes.", "DD-r²SCAN": 0.25, "r²SCAN": 0.1}, {"member": "Al_Si–Si_C", "note": "It lies on the quasi-cubic site of C and the quasi-cubic site of Si. Its own record has further notes.", "HSE06": 1.44, "DD-r²SCAN": 1.6, "HISS": 1.72}, {"member": "Al_Si–Cl_C", "note": "It lies on the hexagonal site of C and the quasi-cubic site of Si. Its own record has further notes.", "HSE06": 2.89, "DD-r²SCAN": 2.96, "HISS": 3.25, "r²SCAN": 2.4}, {"member": "Al_Si–Sc_Si", "note": "It lies on the hexagonal site of Si and the quasi-cubic site of Si. Its own record has further notes.", "DD-r²SCAN": 0.51, "HISS": 0.57}, {"member": "Al_Si–V_Si", "note": "It lies on the hexagonal site of Si and the quasi-cubic site of Si.", "HSE06": 1.54, "DD-r²SCAN": 1.67, "HISS": 1.5, "r²SCAN": 1.44}, {"member": "Al_Si–Ge_Si", "note": "It lies on the hexagonal site of Si and the hexagonal site of Si. Its own record has further notes."}]}, {"quantity": "the mean of the two charges' relaxation energies, in eV", "methods_and_checks": ["DFT, in supercells of 120 to 224 sites, with the screened hybrid HSE06, r²SCAN with 1/ε∞ of exact exchange (DD-r²SCAN), the middle-range hybrid HISS and plain r²SCAN. Each has its own band edges and its own curves, along the line between the two charges' minima. A small v is a vacancy. These missed their lab check: 20 in HSE06, mostly in GaN, were too large by 0.17 eV on average (53% of their mean), as an offset and not a factor, though changes within a host were good to 28%."], "members": [{"member": "Al_Si", "note": "It lies on the hexagonal site of Si. HSE06's, DD-r²SCAN's and HISS's rest on an extended curve."}, {"member": "Al_Si–v_C", "note": "It lies on the hexagonal site of C and the quasi-cubic site of Si. Its own record has further notes.", "HSE06": 0.53, "DD-r²SCAN": 0.55, "HISS": 0.6, "r²SCAN": 0.5}, {"member": "Al_Si–v_Si", "note": "It lies on the hexagonal site of Si and the quasi-cubic site of Si. Its own record has further notes."}, {"member": "Al_Si–Be_Si", "note": "It lies on the hexagonal site of Si and the hexagonal site of Si. Its own record has further notes. HSE06's, DD-r²SCAN's and HISS's rest on an extended curve. In HSE06, DD-r²SCAN and HISS Al_Si–Be_Si(-1) changes its electronic state on the way to the conduction band, probably as its remaining hole hops to the carrier's atom.", "DD-r²SCAN": 0.32}, {"member": "Al_Si–B_C", "note": "It lies on the hexagonal site of Si and the quasi-cubic site of C.", "HSE06": 0.49, "HISS": 0.61, "r²SCAN": 0.36}, {"member": "Al_Si–B_Si", "note": "It lies on the hexagonal site of Si and the quasi-cubic site of Si.", "HISS": 0.33, "r²SCAN": 0.15}, {"member": "Al_Si–C_Si", "note": "It lies on the quasi-cubic site of Si and the quasi-cubic site of Si.", "HSE06": 0.38, "DD-r²SCAN": 0.41, "HISS": 0.57}, {"member": "Al_Si–C_i", "note": "It lies on the quasi-cubic site of Si.", "HSE06": 0.53, "DD-r²SCAN": 0.55, "HISS": 0.61, "r²SCAN": 0.49}, {"member": "Al_Si–O_C", "note": "It lies on the hexagonal site of C and the quasi-cubic site of Si.", "HSE06": 0.61, "DD-r²SCAN": 0.64, "HISS": 0.7, "r²SCAN": 0.55}, {"member": "Al_Si–O_i", "note": "It lies on the quasi-cubic site of Si. Its own record has further notes.", "DD-r²SCAN": 0.92, "HISS": 1.02, "r²SCAN": 0.81}, {"member": "Al_Si–Mg_Si", "note": "It lies on the hexagonal site of Si and the quasi-cubic site of Si. Its own record has further notes.", "HSE06": 0.32, "DD-r²SCAN": 0.33}, {"member": "Al_Si–Al_Si", "note": "It lies on the quasi-cubic site of Si and the quasi-cubic site of Si. Its own record has further notes. HSE06's and HISS's rest on an extended curve.", "HISS": 0.26, "r²SCAN": 0.1}, {"member": "Al_Si–Si_C", "note": "It lies on the quasi-cubic site of C and the quasi-cubic site of Si. Its own record has further notes.", "HSE06": 0.42, "DD-r²SCAN": 0.44, "HISS": 0.48, "r²SCAN": 0.39}, {"member": "Al_Si–Cl_C", "note": "It lies on the hexagonal site of C and the quasi-cubic site of Si. Its own record has further notes.", "HSE06": 0.62, "HISS": 0.74, "r²SCAN": 0.6}, {"member": "Al_Si–Sc_Si", "note": "It lies on the hexagonal site of Si and the quasi-cubic site of Si. Its own record has further notes. In HSE06, DD-r²SCAN and HISS Al_Si–Sc_Si(-1) changes its electronic state on the way to the conduction band, probably as its remaining hole hops to the carrier's atom.", "DD-r²SCAN": 0.39, "HISS": 0.49, "r²SCAN": 0.14}, {"member": "Al_Si–V_Si", "note": "It lies on the hexagonal site of Si and the quasi-cubic site of Si.", "HSE06": 0.36, "DD-r²SCAN": 0.36, "r²SCAN": 0.32}, {"member": "Al_Si–Ge_Si", "note": "It lies on the hexagonal site of Si and the hexagonal site of Si. Its own record has further notes. HSE06's and HISS's rest on an extended curve.", "HSE06": 0.17, "HISS": 0.41}]}, {"quantity": "the classical barrier to capturing an electron, in eV, where the level is in the gap and the curves give one under 2.5", "methods_and_checks": ["DFT, in supercells of 120 to 224 sites, with the screened hybrid HSE06, r²SCAN with 1/ε∞ of exact exchange (DD-r²SCAN), the middle-range hybrid HISS and plain r²SCAN. Each has its own band edges and its own curves, along the line between the two charges' minima. A small v is a vacancy. These missed their lab check: half of 16 in HSE06 were 0.12 to 2.3 eV where the measured activation energy is under 0.09, so a high one doesn't show that the real capture is slow."], "members": [{"member": "Al_Si", "note": "It lies on the hexagonal site of Si. HSE06's is over 2.5."}, {"member": "Al_Si–v_C", "note": "It lies on the hexagonal site of C and the quasi-cubic site of Si. Its own record has further notes.", "HSE06": 0.05, "HISS": 0.08, "r²SCAN": 0.01}, {"member": "Al_Si–v_Si", "note": "It lies on the hexagonal site of Si and the quasi-cubic site of Si. Its own record has further notes."}, {"member": "Al_Si–Be_Si", "note": "It lies on the hexagonal site of Si and the hexagonal site of Si. Its own record has further notes. HSE06's is over 2.5. In HSE06 Al_Si–Be_Si(-1) changes its electronic state on the way to the conduction band, probably as its remaining hole hops to the carrier's atom."}, {"member": "Al_Si–B_C", "note": "It lies on the hexagonal site of Si and the quasi-cubic site of C."}, {"member": "Al_Si–B_Si", "note": "It lies on the hexagonal site of Si and the quasi-cubic site of Si. HSE06's is over 2.5."}, {"member": "Al_Si–C_Si", "note": "It lies on the quasi-cubic site of Si and the quasi-cubic site of Si."}, {"member": "Al_Si–C_i", "note": "It lies on the quasi-cubic site of Si."}, {"member": "Al_Si–O_C", "note": "It lies on the hexagonal site of C and the quasi-cubic site of Si.", "HSE06": 0.04, "DD-r²SCAN": 0.01, "HISS": 0.02}, {"member": "Al_Si–O_i", "note": "It lies on the quasi-cubic site of Si. Its own record has further notes."}, {"member": "Al_Si–Mg_Si", "note": "It lies on the hexagonal site of Si and the quasi-cubic site of Si. Its own record has further notes. HSE06's is over 2.5."}, {"member": "Al_Si–Al_Si", "note": "It lies on the quasi-cubic site of Si and the quasi-cubic site of Si. Its own record has further notes. HSE06's is over 2.5."}, {"member": "Al_Si–Si_C", "note": "It lies on the quasi-cubic site of C and the quasi-cubic site of Si. Its own record has further notes."}, {"member": "Al_Si–Cl_C", "note": "It lies on the hexagonal site of C and the quasi-cubic site of Si. Its own record has further notes.", "HSE06": 0.05, "DD-r²SCAN": 0.01, "HISS": 0.03, "r²SCAN": 0.07}, {"member": "Al_Si–Sc_Si", "note": "It lies on the hexagonal site of Si and the quasi-cubic site of Si. Its own record has further notes. HSE06's is over 2.5. In HSE06 Al_Si–Sc_Si(-1) changes its electronic state on the way to the conduction band, probably as its remaining hole hops to the carrier's atom."}, {"member": "Al_Si–V_Si", "note": "It lies on the hexagonal site of Si and the quasi-cubic site of Si."}, {"member": "Al_Si–Ge_Si", "note": "It lies on the hexagonal site of Si and the hexagonal site of Si. Its own record has further notes. HSE06's is over 2.5."}]}, {"quantity": "the classical barrier to capturing a hole, in eV, where the level is in the gap and the curves give one under 2.5", "methods_and_checks": ["DFT, in supercells of 120 to 224 sites, with the screened hybrid HSE06, r²SCAN with 1/ε∞ of exact exchange (DD-r²SCAN), the middle-range hybrid HISS and plain r²SCAN. Each has its own band edges and its own curves, along the line between the two charges' minima. A small v is a vacancy. These missed their lab check: half of 16 in HSE06 were 0.12 to 2.3 eV where the measured activation energy is under 0.09, so a high one doesn't show that the real capture is slow."], "members": [{"member": "Al_Si", "note": "It lies on the hexagonal site of Si. HSE06's, DD-r²SCAN's and HISS's rest on an extended curve.", "HSE06": 0.0, "DD-r²SCAN": 0.03, "HISS": 0.01}, {"member": "Al_Si–v_C", "note": "It lies on the hexagonal site of C and the quasi-cubic site of Si. Its own record has further notes. HISS's and r²SCAN's rest on an extended curve."}, {"member": "Al_Si–v_Si", "note": "It lies on the hexagonal site of Si and the quasi-cubic site of Si. Its own record has further notes."}, {"member": "Al_Si–Be_Si", "note": "It lies on the hexagonal site of Si and the hexagonal site of Si. Its own record has further notes. HSE06's, DD-r²SCAN's and HISS's rest on an extended curve.", "HSE06": 0.0, "DD-r²SCAN": 0.02, "HISS": 0.01}, {"member": "Al_Si–B_C", "note": "It lies on the hexagonal site of Si and the quasi-cubic site of C.", "r²SCAN": 0.08}, {"member": "Al_Si–B_Si", "note": "It lies on the hexagonal site of Si and the quasi-cubic site of Si.", "HSE06": 0.05, "DD-r²SCAN": 0.08, "HISS": 0.02, "r²SCAN": 0.0}, {"member": "Al_Si–C_Si", "note": "It lies on the quasi-cubic site of Si and the quasi-cubic site of Si. HSE06's, DD-r²SCAN's and HISS's rest on an extended curve.", "HSE06": 0.02, "DD-r²SCAN": 0.08, "HISS": 0.02}, {"member": "Al_Si–C_i", "note": "It lies on the quasi-cubic site of Si."}, {"member": "Al_Si–O_C", "note": "It lies on the hexagonal site of C and the quasi-cubic site of Si. HSE06's, DD-r²SCAN's, HISS's and r²SCAN's rest on an extended curve."}, {"member": "Al_Si–O_i", "note": "It lies on the quasi-cubic site of Si. Its own record has further notes. HSE06's is 0.2 to 0.4, by where the extension begins. r²SCAN's rests on an extended curve."}, {"member": "Al_Si–Mg_Si", "note": "It lies on the hexagonal site of Si and the quasi-cubic site of Si. Its own record has further notes. HSE06's, DD-r²SCAN's and r²SCAN's rest on an extended curve.", "r²SCAN": 0.04}, {"member": "Al_Si–Al_Si", "note": "It lies on the quasi-cubic site of Si and the quasi-cubic site of Si. Its own record has further notes. HSE06's, DD-r²SCAN's and HISS's rest on an extended curve.", "HSE06": 0.0, "DD-r²SCAN": 0.04, "HISS": 0.0, "r²SCAN": 0.0}, {"member": "Al_Si–Si_C", "note": "It lies on the quasi-cubic site of C and the quasi-cubic site of Si. Its own record has further notes. DD-r²SCAN's, HISS's and r²SCAN's rest on an extended curve."}, {"member": "Al_Si–Cl_C", "note": "It lies on the hexagonal site of C and the quasi-cubic site of Si. Its own record has further notes. HSE06's is not found, as the level stops moving."}, {"member": "Al_Si–Sc_Si", "note": "It lies on the hexagonal site of Si and the quasi-cubic site of Si. Its own record has further notes. HSE06's, DD-r²SCAN's and HISS's rest on an extended curve.", "HSE06": 0.0, "DD-r²SCAN": 0.02, "HISS": 0.01, "r²SCAN": 0.0}, {"member": "Al_Si–V_Si", "note": "It lies on the hexagonal site of Si and the quasi-cubic site of Si."}, {"member": "Al_Si–Ge_Si", "note": "It lies on the hexagonal site of Si and the hexagonal site of Si. Its own record has further notes. HSE06's, DD-r²SCAN's and HISS's rest on an extended curve.", "HSE06": 0.0, "DD-r²SCAN": 0.05, "HISS": 0.0}]}]}